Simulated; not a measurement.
{"material": "A free film of rock salt (Fm-3m) MgO with (100) faces, 8 layers of cations thick, in a 2×2 cell, at its crystal's own lattice, with 2 × (O replaced by 2 F) on each face of the cell", "series": ["A free film of rock salt (Fm-3m) MgO with (100) faces, 8 layers of cations thick, in a 2×2 cell, at its crystal's own lattice, with both faces ended alike. What changes is the ending.", "A free film of rock salt (Fm-3m) MgO with (100) faces, 8 layers of cations thick, in a 2×2 cell, at its crystal's own lattice, with n × (O replaced by 2 F) on each face of the cell. What changes is the number n."], "method": "Plane-wave PAW DFT in VASP 6.6.1, with static nuclei and a 600 eV cutoff, on a neutral periodic film of Mg32O28F8 with 14 Å of vacuum and a dipole correction. It was cut from the crystal's r²SCAN+rVV10 structure (indexed on a cell of 4.187, 4.187 and 4.187 Å at 90.0°, 90.0° and 90.0°), with a face of 5.921 × 5.921 Å at 90.0°. Energies are on a 2×2 k-mesh that is shifted off Γ. Levels are on a 3×3 one with Γ, which can miss a band's edge, and so are HSE06's energies, as differences from r²SCAN+rVV10's. One-shot HSE06 is HSE06's energy and levels on r²SCAN+rVV10's orbitals, without self-consistency. There is no vibrational energy, substrate or electrode. The learned potential PET-MAD, with an electrostatic term of ours, relaxed 519 arrangements of a face on 1 cut of the crystal, with the inside held, and then 44 whole films. With its steps, r²SCAN+rVV10 relaxed 4 structures, and this is the lowest that keeps the phase. The others ended +0.00, +0.12 and +0.25 eV from it. One that only DFT keeps may have little or no barrier against leaving its phase. No larger cell was searched, and no other phase unless the film fell into it. Its cations were cut only as they can be in the face's smallest cell. Every atom was free, with no symmetry. The other functionals' values are single points on that structure and on its crystal's. By our own marks, a film keeps its phase if at most a twentieth of its middle layers' bonds break, as few are new, and as vectors they lie within 0.35 Å of the crystal's on average. A bond that moves by over 1.2 Å counts as broken.", "known_errors": ["We have no measured energy for this sort of ending.", "The crystals' ionisation energies in HSE06, one-shot or self-consistent, against 9 from photoemission on oxides and GaN: 7% off on average (our mark is 10%), and 3 are too large in size; the changes between them are 71% off (mark 50%), and 24 of 27 go the right way. This missed our marks.", "A search with twice the effort, from another seed, found a lower form, by over 0.02 J/m², in 3 of 34 films with an ending or moved ions that keep their phase. The largest gain was 0.09 J/m², or 8% of their mean surface energy.", "The records give the forms so found, but a film with no such start may have missed as much.", "In PBEsol, Quantum ESPRESSO's energies for each area differ from VASP's by 1.1% on average, in 82 of our bare films.", "On average over the 12 of our bare MgO films that had both, one-shot HSE06 differs from self-consistent HSE06 by 0.3% in the energy for each area, +0.18 eV (+3.1%) in the ionisation energy and +0.05 eV (+1.3%) in the gap."], "thickness_at_the_crystal's_density_nm": 1.67, "r²SCAN+rVV10_phase": "Of the 144 bonds that its middle has as cut, it has broken 4, and it has made 0 new. As vectors they lie 0.09 Å from the crystal's. The coordination there is 6.0. So it keeps its phase.", "energies": {"about": "The film's energy over that of its crystal and the gases, for the area of its two faces, so it's their mean. The cell takes up 8 HF and gives off 4 H2O, as free molecules at 0 K.", "surface_energy_J_per_m2": {"r²SCAN+rVV10": -0.407, "r²SCAN": -0.593, "PBEsol": -0.431, "LDA": -0.421, "one-shot HSE06": -0.618}, "the_compound's_usual_phase": "rock salt (Fm-3m)", "the_film's_energy_over_that_phase's_crystal_and_the_gases_meV_per_cation": {"r²SCAN+rVV10": -55.7, "r²SCAN": -81.2, "PBEsol": -58.9, "LDA": -57.5, "one-shot HSE06": -84.6}, "coverage": "5.70 × (O replaced by 2 F) per nm²", "energy_of_the_change_from_the_bare_film_eV": {"for": "each (O replaced by 2 F)", "r²SCAN+rVV10": -1.85, "r²SCAN": -1.85, "PBEsol": -1.566, "LDA": -1.766, "one-shot HSE06": -1.749, "methods_agree_on_the_sign": "yes"}}, "r²SCAN+rVV10_stress": {"about": "The film's stress beyond its crystal's, as the mean of its two faces. It's positive where a face would shrink, and x is along the cell's first axis.", "surface_stress_N_per_m": {"xx": -2.26, "yy": 0.14, "xy": 0.0}}, "levels_eV": {"the_top's_vacuum_over_the_bottom's": {"r²SCAN+rVV10": -0.01, "r²SCAN": -0.01, "PBEsol": -0.01, "LDA": -0.01}, "about_the_edges": "Against the vacuum beside each face. The film's own edges are its last filled and first empty levels, wherever in the film they lie. The crystal's edges are those of the bulk, placed by the mean potential at the middle layers' cations, so they leave out surface states and confinement.", "the_film's_own_edges": {"r²SCAN+rVV10": {"top": {"ionisation_energy": 6.56, "electron_affinity": 2.4}, "bottom": {"ionisation_energy": 6.57, "electron_affinity": 2.4}, "gap": 4.17}, "one-shot HSE06": {"top": {"ionisation_energy": 7.35, "electron_affinity": 2.23}, "bottom": {"ionisation_energy": 7.35, "electron_affinity": 2.23}, "gap": 5.12}}, "the_crystal's_edges": {"r²SCAN+rVV10": {"top": {"ionisation_energy": 6.5, "electron_affinity": 0.75}, "bottom": {"ionisation_energy": 6.51, "electron_affinity": 0.76}, "gap": 5.75}, "one-shot HSE06": {"top": {"ionisation_energy": 7.28, "electron_affinity": 0.68}, "bottom": {"ionisation_energy": 7.29, "electron_affinity": 0.69}, "gap": 6.6}}, "change_in_the_crystal's_ionisation_energy_from_the_bare_film_as_the_faces'_mean": {"r²SCAN+rVV10": 1.04, "one-shot HSE06": 1.04, "methods_agree_on_the_sign": "yes"}}, "r²SCAN+rVV10_structure": {"about": "Coordinations are Hoppe's effective ones, with their weighted bond lengths. An anion's charge is Bader's, with its hydrogens'. A face's anions are those down to 1.2 Å under its outer layer of cations.", "space_group_within_0.05_A": "P-1", "its_cut_leaves_two_like_faces": true, "the_crystal": {"coordination": 6.0, "bond_A": 2.093, "bader_charge_e": 1.67, "anions": ["4 O on 6 cations at 2.09 Å, -1.67 e"]}, "layers_of_cations_from_the_top": {"coordination": [4.4, 5.9, 6.0, 6.0, 6.0, 6.0, 5.9, 4.4], "bond_A": [1.931, 2.103, 2.095, 2.094, 2.094, 2.094, 2.103, 1.931], "bader_charge_e": [1.67, 1.68, 1.67, 1.67, 1.67, 1.67, 1.68, 1.67]}, "spacings_between_them_A": [2.604, 2.104, 2.095, 2.096, 2.095, 2.102, 2.603], "their_changes_from_the_crystal's_percent": [24.4, 0.5, 0.1, 0.1, 0.1, 0.4, 24.3], "each_face's_anions_and_any_foreign_ones_inside": {"top": ["2 F on 2 cations at 1.84 Å, -0.85 e", "2 F on 4 cations at 2.08 Å, -0.91 e", "2 O on 4 cations at 1.97 Å, -1.62 e"], "bottom": ["2 F on 2 cations at 1.84 Å, -0.85 e", "2 F on 4 cations at 2.08 Å, -0.91 e", "2 O on 4 cations at 1.97 Å, -1.62 e"]}, "cell_A": [[5.921, 0.0, 0.0], [0.0, 5.921, 0.0], [0.0, 0.0, 33.0]], "fractional_positions": {"F": "0.5012 0.5004 0.7878; 0.0012 0.4997 0.7878; 0.2507 0.2453 0.7242; 0.7506 0.7538 0.7242; 0.5004 0.4953 0.2758; 0.0004 0.0037 0.2758; 0.7502 0.7488 0.2122; 0.2503 0.7491 0.2122", "Mg": "0.7512 0.4727 0.7553; 0.2512 0.5266 0.7553; 0.5006 0.9995 0.7205; 0.0006 0.9996 0.7205; 0.7505 0.2591 0.6610; 0.2505 0.7401 0.6610; 0.7505 0.7379 0.6570; 0.2505 0.2613 0.6570; 0.0003 0.9996 0.5955; 0.5003 0.9996 0.5955; 0.5004 0.4997 0.5949; 0.0004 0.4997 0.5949; 0.7503 0.2491 0.5319; 0.2503 0.7502 0.5318; 0.2503 0.2491 0.5316; 0.7503 0.7502 0.5316; 0.5003 0.4991 0.4683; 0.0003 0.0003 0.4683; 0.0003 0.4991 0.4681; 0.5003 0.0003 0.4681; 0.2503 0.7497 0.4050; 0.7503 0.7497 0.4050; 0.7503 0.2497 0.4045; 0.2503 0.2497 0.4045; 0.5004 0.5114 0.3430; 0.0004 0.9878 0.3430; 0.0004 0.5091 0.3391; 0.5004 0.9900 0.3391; 0.2504 0.2496 0.2796; 0.7504 0.2496 0.2796; 0.5003 0.7765 0.2447; 0.0003 0.7224 0.2447", "O": "0.7506 0.2052 0.7255; 0.2506 0.7939 0.7254; 0.5005 0.9996 0.6601; 0.0005 0.9996 0.6600; 0.5005 0.4996 0.6577; 0.0005 0.4996 0.6577; 0.2504 0.7511 0.5954; 0.7504 0.2482 0.5954; 0.2504 0.2482 0.5950; 0.7504 0.7510 0.5950; 0.5003 0.4997 0.5318; 0.0003 0.4997 0.5317; 0.0003 0.9996 0.5317; 0.5003 0.9996 0.5317; 0.7503 0.2497 0.4683; 0.2503 0.2497 0.4682; 0.2503 0.7496 0.4682; 0.7503 0.7497 0.4682; 0.5003 0.4983 0.4049; 0.0003 0.0011 0.4049; 0.0003 0.4983 0.4045; 0.5003 0.0011 0.4045; 0.2504 0.7496 0.3422; 0.7504 0.7496 0.3422; 0.2503 0.2496 0.3400; 0.7503 0.2496 0.3400; 0.0004 0.4551 0.2746; 0.5004 0.0439 0.2746"}}, "run_times": ["a crystal's r²SCAN+rVV10 relaxation in VASP, with steps from PET-MAD (2 atoms): 89 s on 8 vCPUs (AMD EPYC).", "a search of the faces with the learned potential PET-MAD, 5 runs (16 to 68 atoms): 85 to 269 s each on 16 vCPUs (AMD EPYC).", "a film's r²SCAN+rVV10 relaxation in VASP, with steps from PET-MAD (16 atoms): 178 s on 16 vCPUs (AMD EPYC).", "a film's r²SCAN+rVV10 relaxation in VASP, with steps from PET-MAD, 4 runs (68 atoms): 471 to 620 s each on 32 vCPUs (AMD EPYC, Intel Xeon).", "relaxations with the learned potential PET-MAD (68 atoms): 23 s on 8 vCPUs (Intel Xeon).", "a film's single points in VASP, in r²SCAN+rVV10, r²SCAN, PBEsol and the LDA, with Bader's charges by critic2 (68 atoms): 617 s on 32 vCPUs (Intel Xeon).", "a film's one-shot HSE06 single point in VASP, after one in r²SCAN+rVV10 (68 atoms): 828 s on 32 vCPUs (AMD EPYC).", "a crystal's single points in VASP, in r²SCAN+rVV10, r²SCAN, PBEsol and the LDA, with Bader's charges by critic2, 3 runs (2 to 8 atoms): 55 to 168 s each on 8 vCPUs (AMD EPYC).", "a crystal's one-shot HSE06 single point in VASP, after one in r²SCAN+rVV10, 3 runs (2 to 8 atoms): 62 to 173 s each on 8 vCPUs (AMD EPYC).", "a film's single points in VASP, in r²SCAN+rVV10, r²SCAN, PBEsol and the LDA, with Bader's charges by critic2 (16 atoms): 164 s on 16 vCPUs (AMD EPYC).", "a film's one-shot HSE06 single point in VASP, after one in r²SCAN+rVV10 (16 atoms): 203 s on 16 vCPUs (AMD EPYC).", "a molecule's r²SCAN+rVV10 relaxation in VASP, and its single points in the other functionals, 2 runs (2 to 3 atoms): 457 to 496 s each on 16 vCPUs (AMD EPYC)."]}